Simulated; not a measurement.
{"formula": "La4Al3O10", "space_group": "I4/mmm", "property": "phonon spectrum", "method": {"name": "harmonic phonons by finite displacements in r²SCAN", "program": "Our DFT code for the forces and phonopy 4.13 for the interpolation, with our own scripts for the force constants and sums", "known_error": "In our tests of r²SCAN, 11 of 136 crystals with a measured structure had an imaginary mode, and in 7 crystals whose lowest mode was at 20i to 73i cm⁻¹, VASP's lay within 9 cm⁻¹ of it."}, "notes": ["The force constants are from frozen waves at 10 distinct wavevectors, on a superlattice that is at least 10 Å across.", "The electrons are smeared by 0.15 eV, which weakens any anomaly that comes from the Fermi surface.", "The zone's boundary is listed only where a wave doubles the cell.", "In a metal an imaginary mode can depend on the functional: in our test on a compound without moments, one of about 70i cm⁻¹ in r²SCAN was a real 75 in PBEsol.", "The k-points can move a metal's low modes far: in our tests a denser mesh raised one by half in one metal, and made a large imaginary one real in another.", "The dispersion's lines are in the reciprocal axes of the conventional cell, and run from Γ up to the wave that doubles the primitive cell.", "A negative frequency is an imaginary one.", "Wavevectors q are in the reciprocal axes of the conventional cell."], "caution": "Some of these results are doubtful; see the notes after them.", "structure": {"cell": {"a": 3.779, "c": 27.734}, "sites": [["La", "4e", 0, 0, 0.2962], ["La", "4e", 0, 0, 0.4318], ["Al", "2a", 0, 0, 0], ["Al", "4e", 0, 0, 0.1372], ["O", "4c", 0, 0.5, 0], ["O", "4e", 0, 0, 0.0685], ["O", "4e", 0, 0, 0.2081], ["O", "8g", 0, 0.5, 0.1368]], "relaxed_in": "r²SCAN", "starting_structure": "a calculated one from the Alexandria database"}, "values": {"has_imaginary_modes": true, "most_imaginary_frequency_cm-1": -150, "most_imaginary_at": "q = (1/2, 1/2, 0)", "highest_frequency_cm-1": 782, "optical_frequencies_at_gamma_cm-1": [81, 81, 86, 86, 106, 106, 144, 150, 172, 172, 183, 196, 196, 202, 225, 225, 277, 302, 302, 305, 305, 306, 316, 316, 333, 335, 337, 337, 347, 407, 422, 422, 427, 427, 430, 430, 461, 545, 555, 613, 660, 660, 661, 661, 668, 668, 669, 669], "frequencies_at_zone_boundary_cm-1": {"q = (1/2, 1/2, 0)": [-150, -131, -60, 60, 101, 103, 114, 118, 120, 126, 127, 134, 134, 138, 138, 138, 143, 159, 185, 206, 260, 282, 304, 364, 383, 390, 394, 399, 414, 428, 430, 460, 460, 465, 481, 482, 488, 492, 510, 511, 512, 517, 524, 525, 533, 537, 537, 588, 746, 763, 781], "q = (0, 0, 1)": [43, 43, 55, 55, 76, 83, 97, 97, 105, 105, 112, 171, 171, 192, 194, 198, 198, 223, 223, 292, 303, 303, 304, 304, 310, 316, 316, 326, 330, 337, 337, 350, 379, 422, 422, 426, 426, 430, 430, 509, 529, 559, 611, 660, 660, 661, 661, 667, 668, 668, 669], "q = (1/2, 0, 1/2)": [54, 61, 94, 97, 105, 105, 106, 113, 122, 129, 149, 150, 186, 206, 246, 247, 256, 268, 276, 296, 318, 321, 331, 348, 355, 358, 360, 370, 376, 382, 387, 390, 398, 408, 417, 440, 448, 463, 501, 510, 530, 550, 589, 592, 621, 648, 651, 658, 680, 712, 733]}, "dispersion_cm-1": {"(ζ, 0, 0)": {"ζ = 0": [0, 0, 0, 81, 81, 86, 86, 106, 106, 144, 150, 172, 172, 183, 196, 196, 202, 225, 225, 277, 302, 302, 305, 305, 306, 317, 317, 333, 335, 337, 337, 347, 407, 422, 422, 427, 427, 430, 430, 461, 545, 555, 613, 660, 660, 661, 661, 668, 668, 669, 669], "ζ = 1/2": [53, 62, 94, 97, 105, 105, 106, 115, 120, 130, 146, 154, 184, 207, 245, 247, 256, 268, 276, 296, 318, 321, 331, 348, 355, 358, 360, 370, 376, 381, 387, 392, 397, 408, 417, 440, 448, 463, 501, 510, 529, 550, 588, 593, 621, 648, 651, 658, 680, 712, 733], "ζ = 1": [43, 43, 55, 55, 76, 83, 97, 97, 105, 105, 112, 171, 171, 192, 194, 198, 198, 223, 223, 292, 303, 303, 304, 304, 310, 316, 316, 326, 330, 337, 337, 350, 379, 422, 422, 426, 426, 430, 430, 509, 529, 559, 611, 660, 660, 661, 661, 667, 668, 668, 669]}, "(ζ, ζ, 0)": {"ζ = 0": [0, 0, 0, 81, 81, 86, 86, 106, 106, 144, 150, 172, 172, 183, 196, 196, 202, 225, 225, 277, 302, 302, 305, 305, 306, 317, 317, 333, 335, 337, 337, 347, 407, 422, 422, 427, 427, 430, 430, 461, 545, 555, 613, 660, 660, 661, 661, 668, 668, 669, 669], "ζ = 1/4": [16, 57, 93, 99, 110, 110, 113, 117, 118, 147, 148, 150, 188, 197, 204, 206, 207, 214, 226, 227, 231, 264, 279, 321, 355, 359, 387, 388, 392, 397, 401, 405, 420, 426, 454, 457, 470, 471, 480, 502, 518, 558, 569, 581, 585, 588, 596, 610, 739, 751, 766], "ζ = 1/2": [-150, -131, -60, 60, 101, 103, 114, 118, 120, 126, 127, 134, 134, 138, 138, 138, 143, 159, 185, 206, 260, 282, 304, 364, 383, 390, 394, 399, 414, 428, 430, 460, 460, 465, 481, 482, 488, 492, 510, 511, 512, 517, 524, 525, 533, 537, 537, 588, 746, 763, 781]}, "(0, 0, ζ)": {"ζ = 0": [0, 0, 0, 81, 81, 86, 86, 106, 106, 144, 150, 172, 172, 183, 196, 196, 202, 225, 225, 277, 302, 302, 305, 305, 306, 317, 317, 333, 335, 337, 337, 347, 407, 422, 422, 427, 427, 430, 430, 461, 545, 555, 613, 660, 660, 661, 661, 668, 668, 669, 669], "ζ = 1/2": [25, 25, 41, 69, 69, 93, 93, 106, 106, 115, 148, 172, 172, 175, 197, 197, 203, 224, 224, 284, 302, 302, 305, 305, 308, 316, 316, 330, 333, 337, 337, 349, 390, 422, 422, 427, 427, 430, 430, 485, 539, 557, 612, 660, 660, 661, 661, 668, 668, 668, 669], "ζ = 1": [43, 43, 55, 55, 76, 83, 97, 97, 105, 105, 112, 171, 171, 192, 194, 198, 198, 223, 223, 292, 303, 303, 304, 304, 310, 316, 316, 326, 330, 337, 337, 350, 379, 422, 422, 426, 426, 430, 430, 509, 529, 559, 611, 660, 660, 661, 661, 667, 668, 668, 669]}}, "density_of_states": {"bin_width_cm-1": 40, "percent_of_modes": [0, 3, 11, 9, 5, 7, 6, 6, 4, 8, 8, 7, 5, 5, 5, 4, 2, 2, 3, 1], "percent_imaginary": 1.1}, "mean_frequency_cm-1": null, "zero_point_energy_meV_per_atom": null, "vibrational_entropy_J_per_K_mol_atoms": null, "isochoric_heat_capacity_J_per_K_mol_atoms": null}, "ground_state": {"method": "r²SCAN", "program": "our DFT code", "energy_above_hull_meV_per_atom": 45, "magnetic_order": "none"}, "notes_on_the_results": {"notes": ["The imaginary modes weren't calculated again with more k-points, although too few can make one where the bands are steep.", "There are imaginary modes at 2 of the 10 wavevectors that were calculated. The lowest calculated mode is 150i cm⁻¹ at q = (1/2, 1/2, 0). It has 77% of its kinetic energy on O and 22% on La. O moves furthest. So the crystal, as calculated, would distort at 0 K, unless zero-point motion prevents it. Heat can make such a structure stable, which harmonic phonons can't show.", "The sums over the modes don't count as values, since they need every mode to be real. With every imaginary mode, which is 1.1% of all, taken as a real one of the same size, the sums over the zone give a mean frequency of 347 cm⁻¹, a zero-point energy of 64.6 meV per atom, and at 298 K an entropy of 20.3 and a heat capacity of 19.3 J/(K·mol of atoms).", "It's calculated as a metal, without LO–TO splitting, so if the real crystal has a gap, the top of each band of modes may be too low."]}, "run_times": {"this_property": ["Our DFT code, r²SCAN single point, 16 runs (17 atoms, 800 k-points): 31 s to 7.1 min each on 4 vCPUs, summing to 59 min.", "Our DFT code, r²SCAN single point, 73 runs: from 64 s (17 atoms, 800 k-points) to 17 min (68 atoms, 200 k-points) on 16 vCPUs, summing to 5.1 h.", "Our DFT code, r²SCAN single point, 16 runs: from 7 s (34 atoms, 400 k-points) to 10 s (68 atoms, 200 k-points) on one H100 GPU, summing to 2.5 min.", "phonopy, phonon spectrum and thermal properties from given force constants (17 atoms): 4 s on 4 vCPUs (AMD EPYC).", "phonopy, phonon density of states from given force constants (17 atoms): 3 s on 4 vCPUs (AMD EPYC).", "phonopy, phonon dispersion from given force constants (17 atoms): 3 s on 4 vCPUs (AMD EPYC).", "Together these used 85 vCPU-hours and 2.5 min of an H100."]}}